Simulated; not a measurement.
{"formula": "MnSn4Se5", "space_group": "I4", "property": "refractive index and optical absorption", "method": {"name": "r²SCAN+rVV10 by independent particles, moved to HSE06's gap, without excitons, local fields, phonons or spin–orbit coupling", "program": "dft", "known_error": "We have no test on magnets, and in our tests on 54 other crystals with direct gaps over 1.2 eV, it missed the refractive index measured below the gap by 3% on average."}, "notes": ["In a magnet one shift for all transitions is crude, and those within an ion's own shell, which colour many such crystals, are missing.", "Spin–orbit coupling, which is left out, narrows the band gap by an estimated 0.05 eV, and may move the onsets by as much.", "HSE06 can hold up moments and open a false gap in a compound that is really a metal, as many with one d electron or a mixed valence are.", "The onsets share the error of HSE06's gap. In our tests on eight chalcogenides of divalent manganese, HSE06 missed the measured gap by 0.3 eV on average, and was about 1 eV too narrow in the one oxide.", "The remaining notes are on the crystal's structure and ground state.", "A non-collinear magnetic order, of which none was calculated, may be lower.", "Without a U, the gap in r²SCAN+rVV10 of a compound with moments on an open d shell can be several times too narrow.", "r²SCAN+rVV10 can choose the wrong magnetic order, or give one to a crystal that really has none."], "caution": "Some of these results are doubtful; see the notes after them.", "structure": {"cell": {"a": 9.305, "c": 5.984}, "sites": [["Mn", "2a", 0, 0, 0], ["Sn", "8c", 0.1046, 0.2964, 0.5207], ["Se", "2a", 0, 0, 0.5521], ["Se", "8c", 0.098, 0.2738, 0.0426]], "relaxed_in": "r²SCAN+rVV10", "starting_structure": "a calculated one from the Alexandria database"}, "values": {"refractive_index_at_long_wavelengths": 4.59, "electronic_permittivity": 21.1, "refractive_index_at_589_nm": 5.46, "refractive_index_at_589_nm_by_polarisation": {"across c": 5.48, "along c": 5.43}, "birefringence_at_long_wavelengths": 0.204, "birefringence_at_589_nm": 0.24, "abbe_number": null, "onset_of_direct_absorption_at_1_per_μm_eV": 0.78, "onset_above_band_gap_eV": 0.14, "onset_of_direct_absorption_at_10_per_μm_eV": 1.32, "direct_absorption_at_589_nm_per_μm": 54, "efficiency_of_an_ideal_solar_cell_0.5_μm_thick_by_direct_absorption_percent": 18.8}, "ground_state": {"method": "r²SCAN+rVV10", "program": "dft", "energy_above_hull_meV_per_atom": 63, "magnetic_order": "antiferromagnetic"}, "notes_on_the_results": {"notes": ["Every transition is moved up by 0.18 eV, which makes the least direct gap 0.76 eV, as in HSE06. The band gap in HSE06 is 0.64 eV, and without phonons nothing is absorbed between the two.", "The transition across r²SCAN+rVV10's least direct gap is weak: its Kane energy 2|p|²/m is 0.72 eV, as a mean over polarisations (0.22 across c and 1.7 along c). The first transition at that point whose mean Kane energy is 1 eV or more lies 0.85 eV higher.", "Some polarisation reaches 1 per μm at 0.76 eV, and at 0.85 eV all of them do, a spread of 0.09 eV. By axis, it is first reached at 0.84 eV across c and 0.76 eV along c.", "Up to 8 eV, the mean ε₂, smoothed, has a peak of 31 at 2.4 eV.", "Light of 589 nm lies above the direct gap, so the index there is the real part of a complex one, which we haven't tested and which can change fast with the wavelength. The mean index doesn't rise from 656 nm to 486, where it is 5.55 and 4.32, so it has no Abbe number.", "Sunlight (AM1.5G) offers 61.1 mA/cm² above the band gap of 0.64 eV, of which a film 500 nm thick on a mirror, with no reflection at its front, absorbs 55.5 by direct transitions. With only the radiative loss of a perfect absorber with that gap, a film's efficiency would be 18.8%.", "The order of its spins splits polarisations that the given structure makes alike, so the spread of the onsets is unsure, and the birefringence may owe something to that order."]}, "run_times": {"this_property": ["HSE06 single point with band energies (20 atoms, 18 k-points, bands at 9 k-points, spin-polarised): 2.1 min on 32 vCPUs (AMD EPYC).", "PBEsol+U single point, 2 runs (20 atoms, 6 k-points, spin-polarised): 14 to 19 s each on 4 vCPUs (AMD EPYC).", "PBEsol+U search for the lowest filling of the orbitals (20 atoms, 6 k-points, spin-polarised, light settings): 30 s on 4 vCPUs (AMD EPYC).", "HSE06 single point with band energies (20 atoms, 18 k-points, bands at 9 k-points, spin-polarised): 11 min on 32 vCPUs (AMD EPYC).", "r²SCAN+rVV10 single point with independent-particle optics, 2 runs (20 atoms, 96 k-points, spin-polarised): 5.1 min (1 k-point for the optics, 41 empty bands) and 96 min (104 empty bands) on 16 vCPUs.", "Together these used 34 vCPU-hours."]}}